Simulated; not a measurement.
{"formula": "Ac2MgGa7", "space_group": "P-4m2", "property": "optical response and colour of a metal", "method": {"name": "r²SCAN", "program": "our DFT code", "known_error": "In our tests on 21 metals, its reflectance near 633 nm missed the measured one by 4 percentage points in the median, but by 19 to 28 in copper, TiN and AuAl₂, and in an earlier test by 38 in VN."}, "notes": ["The spectrum is that of independent particles, without local fields or spin–orbit coupling. The free electrons' damping isn't calculated, but taken as 0.1 eV. The transitions between bands are smeared by 0.1 eV, and their lifetimes, which would smooth peaks and dips, are left out.", "A reflectance is a flat surface's at normal incidence, and the colour is that of its mirror reflection in daylight. They and ε are means over polarisations. The film is free-standing and has that mean ε, and the sunlight is AM1.5G. The sphere is far smaller than the wavelength, and a value for a range is a mean over photon energy. The dip is the lowest clear local minimum from 390 to 750 nm, and its place is only rough.", "The lowest plasmon is taken as the first energy at which ε₁ rises through zero with an ε₂ under 2, or under 5 if that zero is sharp. The strongest peak of energy loss can lie far higher. Over 8 eV ε₁ often grazes zero, so the plasmon can be many eV wide, and another zero could have counted. Its energy hasn't been tested against measurement."], "values": {"unscreened_plasma_energy_of_free_electrons_eV": 4.16, "least_unscreened_plasma_energy_over_polarisations_eV": 2.66, "polarisation_of_plasmon_and_onset": "across c", "lowest_plasmon_eV": 12.97, "interband_onset_eV": null, "reflectance_percent": {"450 nm": 63, "550 nm": 61, "633 nm": 61, "650 nm": 62}, "permittivity_at_633_nm": {"ε1": -2.8, "ε2": 28}, "dip_in_reflectance": {"wavelength_nm": 610, "reflectance_percent": 61}, "interband_ε2": {"0.5 eV": 81, "0.75 eV": 52, "1 eV": 37, "1.25 eV": 35, "1.5 eV": 33, "2 eV": 28, "3 eV": 21, "5 eV": 5.3}, "plasmonic_quality_−ε1/ε2_at_633_nm": 0.1, "colour_CIELAB": {"L*": 82, "a*": 0, "b*": -1, "C*": 1}, "sunlight_absorbed_by_an_opaque_piece_percent": 36, "daylight_through_a_10_nm_film_percent": 15, "width_of_hyperbolic_range_eV": 0.0, "absorption_of_a_small_sphere_in_water_um2_per_um3": {"400 to 700 nm": 10, "700 to 1350 nm": 4.1}, "mean_interband_ε2_from_800_to_2500_nm": 44}, "structure": {"cell": {"a": 4.55, "c": 10.622}, "sites": [["Ac", "2g", 0, 0.5, 0.2588], ["Mg", "1a", 0, 0, 0], ["Ga", "1b", 0.5, 0.5, 0], ["Ga", "1c", 0.5, 0.5, 0.5], ["Ga", "1d", 0, 0, 0.5], ["Ga", "2g", 0, 0.5, 0.6235], ["Ga", "2g", 0, 0.5, 0.8619]], "relaxed_in": "r²SCAN", "starting_structure": "a calculated one from the Alexandria database"}, "ground_state": {"method": "r²SCAN", "program": "our DFT code", "energy_above_hull_meV_per_atom": 11, "magnetic_order": "none"}, "repeats": [{"of": "a metal's optical spectrum", "report": ["Where the record gives no value, any figure that this repeat has for it isn't a value either.", "Optical spectrum by independent particles, in VASP with r²SCAN, on the structure that r²SCAN relaxed in our DFT code, without local fields or spin–orbit coupling. It takes from our DFT code what the highest bands add to ε₁. The free electrons' damping isn't calculated, but taken as 0.1 eV. VASP smears the transitions by 0.25 eV, against 0.1 in our DFT code, so more of the lowest ones' absorption can show at 0.5 eV.", "The free electrons' plasma energy is 3.99 eV (4.5 across c and 2.8 along c). The plasmon is given for light polarised across c, where the crystal conducts best. With the other transitions, the lowest plasmon lies at 13.05 eV, where that polarisation's ε₁ rises through zero and ε₂, with the free electrons' part, is 0.22.", "The transitions between bands give a mean ε₂ of 100 at 0.5 eV, 39 at 1 eV, 28 at 2 eV, 20 at 3 eV and 5.5 at 5 eV. For light polarised across c, their ε₂ is already over 1 at 0.3 eV, the lowest energy that is looked at, so no onset is given. A clear window, in which it stays under 1 just above the plasmon, is looked for only where the plasmon lies under 5 eV.", "At 633 nm (1.96 eV) the mean ε is −3.2 + 28i, so that −ε₁/ε₂ is 0.11, and a flat surface reflects 61%, as a mean over polarisations.", "It reflects 63% at 450 nm, 61% at 550 nm and 61% at 650 nm, with a dip to 60% at 574 nm. In daylight that is a lightness L* of 82, with a* = 0 (red is positive and green negative) and b* = −2 (yellow is positive and blue negative), for a chroma of 2.", "An opaque piece absorbs 35% of sunlight (AM1.5G), and a free film 10 nm thick, with its ε averaged over directions, would pass 15% of daylight.", "A sphere of it in water, far smaller than the wavelength, has a cross-section for absorption, in μm² for each μm³, of 10 from 400 to 700 nm and 4.1 from 700 to 1350 nm, as means over photon energy. It has no strong, clear peak between 0.5 and 5 eV, but rises to 74 by 5 eV. The sphere's plasmon needs ε₁ near −3.5 and a small ε₂.", "From 800 to 2500 nm the transitions between bands give a mean ε₂ of 48. Within that range their ε₂ is 100 at 0.5 eV, 59 at 0.75 eV, 39 at 1 eV, 35 at 1.25 eV and 33 at 1.5 eV.", "From 0.3 eV, the lowest energy that is looked at, to 1.60 eV, ε₁ is negative for one polarisation and positive for another. But to count as hyperbolic it has to be larger in size than ε₂ in both, and no such range is 0.05 eV wide. Within that stretch it comes nearest at 1.17 eV, where ε is −11 + 34i across c and 7.0 + 42i along c.", "These values are from the mean of the spectra on several k-meshes, whose plasma energies are 3.9, 4.0 and 4.1 eV."]}], "notes_on_the_results": {"notes": ["The free electrons' plasma energy is 4.16 eV (4.7 across c and 2.7 along c). The plasmon is given for light polarised across c, where the crystal conducts best. With the transitions between bands, the lowest plasmon lies at 12.97 eV, where that polarisation's ε₁ rises through zero and ε₂, with the free electrons' part, is 0.21.", "For light polarised across c, the ε₂ of the transitions between bands is already over 1 at 0.3 eV, the lowest energy that is looked at, so no onset is given. A clear window, in which it stays under 1 just above the plasmon, is looked for only where the plasmon lies under 5 eV.", "The absorption of a small sphere of it in water has no strong, clear peak between 0.5 and 5 eV, but rises to 77 μm² per μm³ by 5 eV. The sphere's plasmon needs ε₁ near −3.5 and a small ε₂.", "From 0.31 eV to 1.75 eV, ε₁ is negative for one polarisation and positive for another. But to count as hyperbolic it has to be larger in size than ε₂ in both, and no such range is 0.05 eV wide. Within that stretch it comes nearest at 1.04 eV, where ε is −15 + 35i across c and 11 + 45i along c."]}, "run_times": {"this_property": ["Our DFT code, r²SCAN single point with independent-particle optics (10 atoms, 256 k-points, 87 empty bands, k·p interpolation between the k-points): 45 min on 4 vCPUs (Intel Xeon)."]}}